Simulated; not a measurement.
{"property": "core-level binding energies and their shifts (XPS)", "surface": "bare β-Si₃N₄(10-10)", "species": "H2S (hydrogen sulfide), adsorbed whole. Its S is bonded to 1 Si of the surface.", "structure_from": "r²SCAN+rVV10 in our DFT code relaxed it, after a search with a learned potential. It's the lowest structure found in which the adsorbate stays whole, and its reactions, which may lead lower, weren't searched for. In that functional it lies at -1.16 eV from the clean slab and the free adsorbate.", "series": ["Core levels after adsorption of the hydrides of Si, P, S and Cl on bare β-Si₃N₄(10-10), changing the element"], "slab": "The slab was cut from the bulk crystal, with six planes of Si. Its lowest layers are held at the bulk's places, and their cut bonds are capped with H. Its top was annealed with the learned potential PET-MAD-S 1.6, and r²SCAN+rVV10 then chose among several forms. Here its cell has 36 Si, 48 N, 14 H and S in all, on 1.32 nm², which makes 0.76 of the added species per nm². This is the cleaved face, on which half of the threefold Si atoms have sunk towards a fourth N. It has states in the gap.", "definition": "A binding energy is the energy that takes one electron out of that atom's core shell, with the other electrons relaxed and the nuclei held, as in the main line of an X-ray photoelectron spectrum (XPS). It counts from the clean face's vacuum level, with the substrate's own lines held where they are on the clean face, as spectra are aligned in practice. A measured spectrum counts from the sample's Fermi level, and so lies several eV lower, so it's the distances between the lines here, the substrate's included, that compare with one. A shift is this line less the other, so that a positive one is a higher binding energy. Its initial-state part is the change in the depth of the shell's Kohn–Sham level without a hole, and its final-state part is the rest, which is negative where the hole is better screened. Satellites, multiplets and vibrations are left out.", "method": "Plane-wave PAW DFT in VASP 6.6.1, in r²SCAN, HSE06 and PBEsol, all on that one structure, with a cutoff of 450 eV, real-space projectors, Gaussian smearing of 0.05 eV, the Γ point, and the Coulomb kernel cut off across the vacuum. The PAW files are Si_GW, N_GW, H and S_GW. Each energy is the difference of two self-consistent total energies, with and without the hole (ΔSCF). The hole is spherical and has no spin, and the rest of the core is frozen. The runs have no spin. The electron leaves the slab. Our own classical correction turns the thin slab, with a hole in every cell, into a thick solid with one hole. It treats the hole as a charge in a layered dielectric (after Komsa and Pasquarello, Phys. Rev. Lett. 110, 095505, 2013), whose permittivity is the slab's own answer to a field in r²SCAN. With a hole the bands' fillings are held, with few or no empty bands, so VASP's warnings of too few bands and of their order are expected. The energy is minimised until a step gains under 3 meV, or for at most 16 steps (twice, if those still gain over 30), in PBEsol from the ground state's orbitals, and then in each other functional from the last one's. That aims at the state which grows out of the ground state, though where the hole pulls an empty level down, electrons can drift into it. Charges are Bader's, from critic2, and count the hole's own. They're only a rough guide to a shift, since a hole makes its atom's basin swell, and the border between two atoms of one element moves easily. So a species' gain of Bader electrons overstates what the hole draws from the slab, most of all where its atom is bonded to the surface. A bond here is a distance within about 0.4 Å of the sum of two covalent radii.", "scale": "The calculation gives only differences, so each functional is made to match one measured line of each element, which no shift depends on: S 2p3/2 at 170.2 eV in H2S gas (as given by Jolly, 1980); Si 2p3/2 at 107.1 eV in SiH4 gas (our estimate from the 107.3 eV that Ozaki et al., 2016 give for Si 2p, which we take for the doublet's centre); N 1s at 405.52 eV in NH3 gas (as given by Jana and Herbert, 2023).", "known_errors": "Our lab check was on OH, water and small molecules on oxides, half of them on TiO₂. r²SCAN missed 14 measured shifts between two lines of one element in one sample by 0.30 eV on average, or 11% of their mean size (HSE06 by 0.31 eV and PBEsol by 0.29 eV), and by 1.1 at most, and had the right sign in 14 of the 14 of 0.2 eV or more. It missed 4 distances between lines of unlike elements by 0.34 eV on average, or 0.16% (HSE06 by 0.26 eV and PBEsol by 0.53 eV), and by 0.5 at most. That met our own marks. It had no case like this one, with such a species on this sort of substrate, so these values' errors may be larger. On the molecules by which we chose the PAW files, r²SCAN's shifts differed on average from those of all-electron PySCF, whose whole core relaxes, by 0.29 eV for S (6%; 6 molecules; 0.05 eV in the final-state part alone), 0.18 eV for Si (7%; 6 molecules; 0.11 eV in the final-state part alone) and 0.04 eV for N (1%; 8 molecules; 0.02 eV in the final-state part alone). In tests on a few insulators and semiconductors, a line moved by 0.03 eV on average and 0.16 at most with the holes twice as far apart, at the same coverage (21 holes, in PBEsol); by 0.03 eV on average and 0.10 at most with a thicker slab (9 holes, in PBEsol); by 0.01 eV on average and 0.08 at most with a finer k-mesh (15 holes, in PBEsol); by 0.03 eV on average and 0.13 at most with a cutoff of 600 eV and exact projectors (9 holes, in r²SCAN). Between our thin slabs of one compound, the distance of the substrate's own lines from each other varies by up to about 0.4 eV (0.7 in SrTiO₃). No shift of a surface species from a free molecule was checked against measurements, and such a one also has the error of the face's vacuum level. The lines are for this coverage, and include the field of the species in the other cells. In three PBEsol tests outside metals, a quarter of the coverage moved a line by 0.14 to 0.37 eV, or 14 to 27% of the species' change to the vacuum level. A line also depends on its structure: bonds 0.02 Å shorter moved one molecule's Hf 4f by 0.22 eV.", "substrate": {"about": "Its own lines are of a hole on one atom near the clean slab's middle, which is only 2 Å under its outermost atoms, moved by their initial-state shifts to the mean of that element's atoms there.", "binding_energy_eV": {"Si 2p3/2": {"r²SCAN": 107.39, "HSE06": 107.44, "PBEsol": 107.27}, "N 1s": {"r²SCAN": 403.51, "HSE06": 403.59, "PBEsol": 403.66}}, "standard_deviation_of_those_atoms'_levels_in_r²SCAN_eV": {"Si": 0.34, "N": 0.62}, "electronic_permittivity_in_the_slab's_middle_in_r²SCAN": 4.0, "change_of_the_vacuum_level_from_the_clean_face's_in_r²SCAN_eV": -1.11}, "lines": [{"line": "S 2p3/2", "atom": "S1", "which_is": "S in H2S, bonded to 2 H, and to Si of the surface", "atoms_like_it_with_itself": 1, "bond_lengths_ang": {"H": [1.35, 1.35], "surface Si": [2.37]}, "height_over_the_clean_face's_outermost_heavy_atom_ang": 2.6, "rerun": "So r²SCAN and HSE06 were run again from r²SCAN's own ground state, which stops sooner, with less of that transfer, and those are the values here. Where a transfer is real, the first value may be the better one. PBEsol's correction for the images takes the new dipole too. At first r²SCAN gave 171.70 eV.", "doubt": "Its energy was slow to settle, probably as electrons drifted into a level that the hole pulls down. So every functional's value may include some or all of that transfer, and a measured line may be split, or lie higher. ", "binding_energy_eV": {"r²SCAN": 172.05, "HSE06": 172.08, "PBEsol": 171.87}, "shifts": [{"from": "free H2S's S bonded to 2 H", "eV": {"r²SCAN": 1.85, "HSE06": 1.88, "PBEsol": 1.67}, "initial-state_part_in_r²SCAN_eV": 3.66, "final-state_part_in_r²SCAN_eV": -1.81}], "in_r²SCAN": {"bader_charge_without_and_with_the_hole_e": [-0.06, -0.13], "species'_gain_of_bader_electrons_with_the_hole": 0.29, "correction_for_the_hole's_images_already_included_eV": 2.23}}, {"line": "Si 2p3/2", "atom": "Si2", "which_is": "surface Si bonded to 3 N, and to S of the species", "atoms_like_it_with_itself": 1, "bond_lengths_ang": {"N": [1.65, 1.68, 1.68], "species S": [2.37]}, "height_over_the_clean_face's_outermost_heavy_atom_ang": 0.2, "binding_energy_eV": {"r²SCAN": 108.2, "HSE06": 108.31, "PBEsol": 108.07}, "shifts": [{"from": "the substrate's own line", "eV": {"r²SCAN": 0.81, "HSE06": 0.87, "PBEsol": 0.8}, "initial-state_part_in_r²SCAN_eV": 0.77, "final-state_part_in_r²SCAN_eV": 0.04}], "in_r²SCAN": {"bader_charge_without_and_with_the_hole_e": [3.0, 2.81], "correction_for_the_hole's_images_already_included_eV": 1.98}}], "agreement_of_the_functionals": {"shifts_whose_sign_they_agree_on": 2, "shifts_whose_sign_they_disagree_on": 0, "their_mean_span": "0.14 eV, or 11% of the shifts' mean size"}, "clean_face's_top_atoms'_binding_energies_in_r²SCAN_eV": ["Si bonded to 3 N, 0.1 Å deep: 108.28", "Si bonded to 4 N, 0.7 Å deep: 106.92", "Si bonded to 4 N, 0.6 Å deep: 108.38"], "structure": {"about": "In Å, with z along the outward normal. The atoms with lines are numbered, and the rest of the species and the slab's nearest atoms follow.", "cell_ang": [[11.558, 0.0, 0.0], [-1.572, 11.451, 0.0], [0.0, 0.0, 20.0]], "atoms": ["S1 0.00 0.00 0.00", "Si2 0.01 0.16 -2.36", "H 0.58 1.21 0.14", "H -1.24 0.48 0.20", "N -1.02 -1.01 -2.92", "N 1.64 -0.13 -2.61", "N -0.50 1.73 -2.62", "Si 2.61 1.03 -3.56", "Si 0.53 2.85 -3.56", "Si 2.33 -1.58 -3.15", "Si -2.02 2.22 -3.16", "Si -0.53 -2.66 -3.30", "Si -2.72 -0.75 -3.31", "N 1.43 1.77 -4.61", "N 1.23 -2.84 -3.09", "N -3.14 0.97 -3.09"]}, "run_times": ["the ground state of a slab in VASP, in PBEsol and then r²SCAN and then HSE06, with its answer to a field (99 atoms): 766 s on 16 vCPUs (AMD EPYC).", "a core hole of a slab in VASP, in PBEsol and then r²SCAN and then HSE06, 2 runs (99 atoms): 315 to 518 s each on 16 vCPUs (AMD EPYC).", "a core hole of a slab in VASP, in r²SCAN and then HSE06 (99 atoms): 737 s on 16 vCPUs (AMD EPYC)."]}